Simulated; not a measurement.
{"formula": "Ba2Pt4SnBi3", "space_group": "P-4m2", "property": "optical response and colour of a metal", "method": {"name": "r²SCAN+rVV10", "program": "dft", "known_error": "In our tests on 21 metals, its reflectance near 633 nm missed the measured one by 4 percentage points in the median, but by 19 to 28 in copper, TiN and AuAl₂, and in an earlier test by 38 in VN."}, "notes": ["The spectrum is that of independent particles, without local fields or spin–orbit coupling. The free electrons' damping isn't calculated, but taken as 0.1 eV. The transitions between bands are smeared by 0.1 eV, and their lifetimes, which would smooth peaks and dips, are left out.", "A reflectance is a flat surface's at normal incidence, and the colour is that of its mirror reflection in daylight. They and ε are means over polarisations. The film is free-standing and has that mean ε, and the sunlight is AM1.5G. The sphere is far smaller than the wavelength, and a value for a range is a mean over photon energy. The dip is the lowest clear local minimum from 390 to 750 nm, and its place is only rough.", "The lowest plasmon is taken as the first energy at which ε₁ rises through zero with an ε₂ under 2, or under 5 if that zero is sharp. The strongest peak of energy loss can lie far higher. Over 8 eV ε₁ often grazes zero, so the plasmon can be many eV wide, and another zero could have counted. Its energy hasn't been tested against measurement."], "values": {"unscreened_plasma_energy_of_free_electrons_eV": 3.96, "least_unscreened_plasma_energy_over_polarisations_eV": 2.27, "polarisation_of_plasmon_and_onset": "across c", "lowest_plasmon_eV": 11.33, "interband_onset_eV": null, "reflectance_percent": {"450 nm": 40, "550 nm": 50, "633 nm": 57, "650 nm": 57}, "permittivity_at_633_nm": {"ε1": -4.7, "ε2": 16}, "dip_in_reflectance": {"wavelength_nm": 740, "reflectance_percent": 52}, "interband_ε2": {"0.5 eV": 62, "0.75 eV": 35, "1 eV": 23, "1.25 eV": 17, "1.5 eV": 18, "2 eV": 15, "3 eV": 8.8, "5 eV": 8.2}, "plasmonic_quality_−ε1/ε2_at_633_nm": 0.29, "colour_CIELAB": {"L*": 76, "a*": 3, "b*": 11, "C*": 11}, "sunlight_absorbed_by_an_opaque_piece_percent": 44, "daylight_through_a_10_nm_film_percent": 36, "width_of_hyperbolic_range_eV": 0.0, "absorption_of_a_small_sphere_in_water_um2_per_um3": {"400 to 700 nm": 22, "700 to 1350 nm": 7.3}, "mean_interband_ε2_from_800_to_2500_nm": 27}, "structure": {"cell": {"a": 4.879, "c": 10.719}, "sites": [["Ba", "2g", 0, 0.5, 0.2438], ["Pt", "1a", 0, 0, 0], ["Pt", "1b", 0.5, 0.5, 0], ["Pt", "2g", 0, 0.5, 0.6172], ["Sn", "1c", 0.5, 0.5, 0.5], ["Bi", "1d", 0, 0, 0.5], ["Bi", "2g", 0, 0.5, 0.8761]], "relaxed_in": "r²SCAN+rVV10", "starting_structure": "a calculated one from the Alexandria database"}, "ground_state": {"method": "r²SCAN+rVV10", "program": "dft", "energy_above_hull_meV_per_atom": 34, "magnetic_order": "none"}, "notes_on_the_results": {"notes": ["The free electrons' plasma energy is 3.96 eV (4.6 across c and 2.3 along c). The plasmon is given for light polarised across c, where the crystal conducts best. That polarisation's ε₁ first rises through zero at 3.25 eV, but with an ε₂ of 7.7 that is too damped to count as a plasmon. The lowest zero that is sharp, or has little loss, is the plasmon at 11.33 eV.", "For light polarised across c, the ε₂ of the transitions between bands is already over 1 at 0.3 eV, the lowest energy that is looked at, so no onset is given. A clear window, in which it stays under 1 just above the plasmon, is looked for only where the plasmon lies under 5 eV.", "The absorption of a small sphere of it in water has no strong, clear peak between 0.5 and 5 eV, but rises to 50 μm² per μm³ by 5 eV. The sphere's plasmon needs ε₁ near −3.5 and a small ε₂.", "From 2.42 eV to 3.25 eV, ε₁ is negative for one polarisation and positive for another, and that is the widest of several such stretches. But to count as hyperbolic it has to be larger in size than ε₂ in both, and no such range is 0.05 eV wide. Within that stretch it comes nearest at 2.50 eV, where ε is −1.6 + 11i across c and 1.1 + 6.8i along c."]}, "run_times": {"this_property": ["r²SCAN+rVV10 single point with independent-particle optics (10 atoms, 256 k-points, 128-point k-mesh for the optics, 179 bands, k·p interpolation between the k-points): 75 s on 4 vCPUs (AMD EPYC)."]}}